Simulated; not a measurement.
{"formula": "Li2HfSe3", "space_group": "C2/m", "property": "spin–orbit splittings at the band edges", "method": {"name": "r²SCAN with spin–orbit coupling", "program": "dft", "known_error": "In our tests on 11 semiconductors with no atom heavier than tellurium, r²SCAN's split-off energies were typically 5% under the measured ones (in Carrier and Wei, arXiv:cond-mat/0403409), while its gaps are usually too narrow, and its spin splittings have had only one test against measurement (Sakano et al., arXiv:1205.3005)."}, "notes": ["The bands, and so the gap, were made self-consistent with spin–orbit coupling, with no atom moved.", "The crystal has an inversion, which with time reversal keeps every level twofold, so no band's spins are split.", "Coordinates of k are in the reciprocal axes of the conventional cell.", "The remaining notes are on the crystal's structure and ground state.", "The gap in r²SCAN is typically 20 to 30% too narrow, by our tests.", "With spin–orbit coupling a gap in r²SCAN is usually too narrow, so it needn't be nearer the real one than the gap without."], "structure": {"cell": {"a": 6.681, "b": 11.568, "c": 6.753, "beta": 109.34}, "sites": [["Li", "2a", 0, 0, 0], ["Li", "2d", 0, 0.5, 0.5], ["Li", "4g", 0, 0.332, 0], ["Hf", "4h", 0, 0.1668, 0.5], ["Se", "4i", 0.234, 0, 0.7434], ["Se", "8j", 0.2468, 0.173, 0.2597]], "relaxed_in": "r²SCAN", "starting_structure": "a calculated one from the Alexandria database"}, "values": {"r²SCAN_gap_without_the_coupling_eV": 1.62, "r²SCAN_gap_with_the_coupling_eV": 1.47, "valence_top_at": "Γ", "conduction_bottom_at": "zone-boundary point k = (0, 1, 0)", "valence_split_off_energy_eV": 0.49, "valence_spin_splitting_meV": 0, "valence_spin_splitting_coefficient_α_eV_Å": 0, "conduction_spin_splitting_meV": 0, "conduction_spin_splitting_coefficient_α_eV_Å": 0}, "ground_state": {"method": "r²SCAN", "program": "dft", "energy_above_hull_meV_per_atom": 0, "magnetic_order": "none"}, "notes_on_the_results": {"notes": ["Without the coupling, the valence edge at Γ has three levels within 116 meV. With it, the second pair of levels there lies 77 meV lower than the first, and the third 534 meV lower. That fits one threefold level which the crystal field has split, with a split-off energy of 486 meV, though the levels' orbitals weren't examined.", "Without the coupling, the conduction edge isn't a threefold level that lies clear of the other bands, so it gets no split-off energy."]}, "run_times": {"this_property": ["r²SCAN+SOC single point with band energies (12 atoms, 36 k-points, with a search for the band edges over many further k-points): 15 s on 16 vCPUs (Intel Xeon)."]}}